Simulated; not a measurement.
{"material": "amorphous SiO₂/largely crystalline HfO₂ with an oxide layer of B, at 10.9×10¹⁴ cations/cm²", "family": "thinner and thicker dipole layers between amorphous silica and largely crystalline hafnia", "design": {"dopant": "B", "codopant": null, "share": 50, "cations": 12}, "added_cations_1e14_per_cm2": {"B": 10.88}, "method": "Learned potentials made this structure. NEP89 quenched the two films, and PET-MAD relaxed them, and then, with every mass set to 25 u, melted the middle of the stack at 5000 K, held it at 3200 K for 4.5 ps, cooled it to 1400 K in 9 ps and then to 100 K, and relaxed it. r²SCAN at 500 eV (PAW, Γ point, dipole correction) then relaxed it for up to 12 steps, towards 0.12 eV/Å. Atoms tagged 0 stayed where the potentials put them, and those tagged 2 moved as one body. The undoped stacks' and crystalline oxides' values were calculated beforehand in the DFT code, with the same PAW files. A threshold shift is the vacuum step of a blank, which is the same stack with a layer of HfO₂, less this stack's. The blank's layer has as many cations as this one. What HSE06 adds to the blank is taken from a blank with eight. No cell was tested for whether bonds still join the silica to the hafnia.", "check_against_measurements": "At this dose the method failed its check. With La, Al and Y, mean shifts from the blank were 0.37 V off, where predicting no shift gives 0.29, though the three came out in the measured order. From the stack with no layer, which wasn't the check's zero, they were 0.20 V off. The measured values were interpolated or scaled from other doses, and the other elements and quantities are unchecked at this one. No measured shift was compared for B.", "limits": "There is no silicon channel, gate metal or fixed charge, and the layer was put at the interface by hand. The potentials have no explicit long-range electrostatics. PET-MAD's energies favour large dipoles more than r²SCAN's do, so it probably exaggerates differences between layers. The slab's free faces can set its gap. The melt's height is fixed by an assumed volume for each oxide, which the added thickness mostly repeats.", "note": "This is one small glass. Its step scatters from glass to glass by 0.6 to 1.2 V, depending on the layer, so only the mean of many is a prediction. A state's shares are as the DFT code divides it among the atoms, and another division would give other shares.", "zero_of_the_shifts": "The blank only adds HfO₂ to HfO₂, which should shift nothing, yet its vacuum step lies 0.41 ± 0.05 V from that of the stack with no layer, for an unknown cause. So the zero of these shifts is unsure by about that much, and those from the blank were mostly more negative than the measured ones. This layer's mean shift is negative from the blank and positive from the stack with no layer, so the calculation doesn't show which way it moves a threshold.", "threshold_shift_of_all_cells_V": {"mean": -0.184, "standard_error": 0.105, "cells": 127, "mean_from_the_stack_with_no_layer": 0.22}, "r2SCAN": {"vacuum_step_hafnia_less_silica_eV": 0.833, "slab_gap_eV": 3.436, "highest_filled_state_shares": {"O": 0.95, "Si": 0.0, "Hf": 0.05, "B": 0.0}, "lowest_empty_state_shares": {"O": 0.72, "Si": 0.26, "Hf": 0.0, "B": 0.02}, "threshold_shift_V": -2.78, "largest_force_left_eV_per_angstrom": 0.062, "dopants": {"B": {"effective_coordination_number": 3.08, "oxygen_bond_angstrom": 1.386, "share_of_its_oxygens_on_Si": 0.31, "share_of_its_oxygens_on_Hf": 0.63}}, "Si_O_Si_bridges": 42, "oxygens_on_one_Si": 12, "O_O_bonds": 0}, "structure_from_the_learned_potentials": {"cell_angstrom": [10.5, 10.5, 30.0], "elements": "O O O O O Si O Si O O O O Si O Si O Si O Si O O O O Si O Si Si Si O Si O O O Si O Si Si O Si Si O O Si O O Si O Si O O O O O O O Si Si O O O O Si O O O O O O Si O O Si O O O O Hf O Hf Hf Hf Hf O O O O O O O Hf O O O O O O Hf O Hf Hf O O O O O O Hf O O O O Hf O Hf O O O Hf O Hf O O O O Hf O O O O O Hf Hf Hf O O Hf Hf O O Hf O Hf Hf Hf O O O B B B O B O B O O O O B O B B O O O B B O O B B O O O", "tags": "111010001010100110011111111010010001111111010010001100111010000001000010112111222221212221211121221211112122112121212222221122122212111112112112111111111111111111111111111111", "positions_angstrom": [[3.987, 1.503, 10.913], [2.61, 7.882, 10.278], [7.13, 8.511, 11.712], [7.817, 4.798, 8.243], [0.548, 4.142, 12.225], [1.522, 1.25, 6.492], [5.402, 3.393, 7.986], [4.64, 0.647, 6.624], [5.682, 9.007, 15.188], [2.52, 8.545, 5.672], [6.186, 6.114, 12.381], [1.077, 5.396, 6.973], [4.349, 0.42, 9.701], [9.558, 6.74, 8.204], [8.636, 4.002, 7.087], [7.472, 0.618, 11.122], [2.28, 6.734, 11.315], [3.071, 0.876, 6.378], [10.462, 2.067, 8.846], [8.725, 6.584, 12.448], [1.647, 7.094, 12.704], [7.536, 6.602, 10.071], [1.657, 1.777, 12.499], [0.477, 4.432, 10.645], [9.524, 2.029, 12.088], [0.755, 7.335, 14.063], [6.444, 9.948, 11.523], [1.106, 8.886, 6.39], [0.101, 8.759, 13.797], [4.436, 5.568, 5.991], [0.708, 10.421, 5.93], [9.606, 0.994, 9.71], [4.964, 9.688, 5.99], [10.241, 6.297, 6.785], [1.336, 2.779, 5.887], [4.834, 9.348, 13.856], [4.798, 6.46, 13.112], [1.139, 1.789, 17.472], [3.258, 2.068, 12.277], [9.074, 0.736, 11.244], [4.434, 8.009, 13.045], [0.762, 3.052, 9.887], [2.011, 4.146, 6.519], [9.593, 9.954, 12.083], [1.316, 8.785, 8.016], [4.153, 4.334, 8.471], [3.73, 5.951, 11.841], [5.995, 3.208, 6.462], [0.04, 7.7, 6.007], [4.352, 5.691, 7.612], [1.637, 5.552, 10.425], [9.046, 4.05, 15.926], [7.597, 3.036, 6.356], [9.241, 5.176, 6.118], [2.9, 10.266, 9.458], [0.315, 2.647, 12.813], [7.383, 6.94, 11.641], [9.753, 3.099, 7.828], [5.715, 10.313, 12.904], [5.626, 4.54, 5.597], [3.855, 8.33, 7.911], [4.02, 8.399, 6.281], [4.667, 7.1, 5.545], [5.421, 1.825, 5.858], [1.115, 1.322, 8.037], [5.356, 9.838, 10.344], [2.792, 3.655, 7.872], [5.012, 0.698, 8.208], [2.661, 8.774, 8.934], [3.067, 4.83, 5.477], [3.476, 10.14, 14.193], [8.626, 5.834, 9.173], [2.448, 0.38, 20.855], [6.138, 8.455, 17.792], [2.318, 2.073, 24.522], [4.008, 2.786, 19.168], [4.099, 9.293, 20.507], [8.606, 9.451, 17.723], [7.568, 8.471, 24.094], [2.316, 5.884, 22.999], [0.568, 8.472, 24.097], [0.568, 3.22, 24.097], [7.568, 6.998, 22.706], [9.322, 3.067, 20.547], [0.567, 9.722, 22.512], [9.898, 0.717, 20.721], [0.568, 1.749, 22.707], [5.819, 7.326, 24.521], [0.568, 4.472, 22.514], [5.379, 6.549, 19.018], [9.316, 9.765, 24.468], [7.48, 6.492, 18.835], [8.12, 6.992, 16.054], [9.336, 8.487, 20.368], [9.317, 2.073, 24.52], [1.009, 2.507, 20.191], [4.068, 8.47, 24.098], [7.567, 1.748, 22.706], [2.534, 1.488, 19.206], [5.817, 5.884, 22.999], [5.999, 5.689, 20.836], [0.504, 4.428, 18.384], [7.248, 0.238, 19.211], [1.228, 7.62, 18.938], [2.317, 7.324, 24.523], [5.845, 8.274, 20.308], [5.817, 0.635, 22.996], [9.318, 7.324, 24.522], [5.6, 0.463, 20.867], [2.241, 8.342, 20.922], [4.066, 4.47, 22.516], [0.531, 9.394, 20.426], [7.567, 9.721, 22.511], [7.628, 8.899, 15.955], [4.066, 9.72, 22.513], [8.902, 1.368, 17.729], [2.315, 9.766, 24.471], [2.317, 0.635, 22.997], [0.568, 6.998, 22.708], [9.318, 0.636, 22.996], [5.817, 2.075, 24.521], [5.817, 4.516, 24.473], [3.602, 7.351, 19.402], [9.284, 5.635, 20.799], [7.567, 3.22, 24.097], [4.068, 1.748, 22.708], [8.31, 4.112, 18.335], [4.067, 6.997, 22.71], [7.565, 4.471, 22.514], [2.314, 4.515, 24.474], [7.622, 4.59, 20.264], [9.318, 5.885, 22.998], [7.647, 8.562, 19.387], [6.921, 0.282, 16.778], [6.319, 4.54, 15.493], [1.582, 8.419, 17.078], [9.852, 3.074, 17.53], [9.317, 4.514, 24.47], [1.173, 10.289, 18.616], [4.924, 9.975, 17.07], [5.818, 9.766, 24.47], [0.47, 4.641, 20.318], [7.48, 5.354, 16.923], [4.068, 3.22, 24.098], [8.681, 4.466, 13.615], [4.142, 1.043, 15.98], [6.361, 2.444, 19.734], [2.238, 7.216, 19.954], [5.337, 5.45, 15.648], [9.495, 9.427, 13.377], [4.276, 4.518, 10.041], [5.286, 3.217, 19.203], [1.993, 5.944, 20.635], [7.961, 0.345, 17.786], [3.408, 8.743, 16.862], [4.017, 10.498, 18.815], [10.24, 6.08, 14.147], [0.695, 10.112, 16.352], [3.807, 4.608, 11.28], [9.569, 5.031, 10.204], [6.403, 1.043, 19.954], [9.356, 3.804, 14.624], [8.442, 9.536, 14.224], [5.352, 6.107, 16.861], [4.536, 5.826, 14.544], [3.809, 0.915, 14.697], [9.185, 5.716, 13.389], [5.721, 4.43, 18.767], [1.494, 7.292, 15.467], [0.86, 0.435, 17.387], [10.208, 2.03, 20.536], [3.916, 1.898, 13.738], [10.365, 2.888, 14.373], [3.403, 3.687, 12.115]]}, "structure_after_r2SCAN": {"cell_angstrom": [10.5, 10.5, 30.0], "elements": "O O O O O Si O Si O O O O Si O Si O Si O Si O O O O Si O Si Si Si O Si O O O Si O Si Si O Si Si O O Si O O Si O Si O O O O O O O Si Si O O O O Si O O O O O O Si O O Si O O O O Hf O Hf Hf Hf Hf O O O O O O O Hf O O O O O O Hf O Hf Hf O O O O O O Hf O O O O Hf O Hf O O O Hf O Hf O O O O Hf O O O O O Hf Hf Hf O O Hf Hf O O Hf O Hf Hf Hf O O O B B B O B O B O O O O B O B B O O O B B O O B B O O O", "tags": "111010001010100110011111111010010001111111010010001100111010000001000010112111222221212221211121221211112122112121212222221122122212111112112112111111111111111111111111111111", "positions_angstrom": [[3.992, 1.538, 10.871], [2.65, 7.876, 10.261], [7.179, 8.56, 11.687], [7.817, 4.798, 8.243], [0.572, 4.149, 12.207], [1.522, 1.25, 6.492], [5.402, 3.393, 7.986], [4.64, 0.647, 6.624], [5.863, 9.149, 15.13], [2.52, 8.545, 5.672], [6.254, 6.165, 12.362], [1.077, 5.396, 6.973], [4.351, 0.426, 9.701], [9.558, 6.74, 8.204], [8.636, 4.002, 7.087], [7.503, 0.646, 11.083], [2.329, 6.754, 11.329], [3.071, 0.876, 6.378], [10.462, 2.067, 8.846], [8.806, 6.664, 12.427], [1.756, 7.18, 12.713], [7.568, 6.631, 10.068], [1.668, 1.791, 12.45], [0.5, 4.447, 10.638], [9.541, 2.055, 12.05], [0.859, 7.453, 14.072], [6.474, 9.985, 11.496], [1.106, 8.886, 6.39], [0.176, 8.851, 13.758], [4.436, 5.568, 5.991], [0.708, 10.421, 5.93], [9.604, 0.994, 9.672], [4.964, 9.688, 5.99], [10.241, 6.297, 6.785], [1.336, 2.779, 5.887], [4.927, 9.421, 13.858], [4.879, 6.514, 13.116], [1.427, 2.057, 17.386], [3.261, 2.103, 12.238], [9.102, 0.756, 11.214], [4.533, 8.067, 13.053], [0.772, 3.069, 9.862], [2.011, 4.146, 6.519], [9.693, 9.969, 11.974], [1.316, 8.785, 8.016], [4.153, 4.334, 8.471], [3.792, 5.987, 11.843], [5.995, 3.208, 6.462], [0.04, 7.7, 6.007], [4.352, 5.691, 7.612], [1.662, 5.576, 10.443], [9.278, 4.25, 15.91], [7.597, 3.036, 6.356], [9.241, 5.176, 6.118], [2.906, 10.267, 9.448], [0.33, 2.656, 12.8], [7.45, 6.994, 11.64], [9.753, 3.099, 7.828], [5.74, 10.392, 12.85], [5.626, 4.54, 5.597], [3.855, 8.33, 7.911], [4.02, 8.399, 6.281], [4.667, 7.1, 5.545], [5.421, 1.825, 5.858], [1.115, 1.322, 8.037], [5.373, 9.853, 10.324], [2.792, 3.655, 7.872], [5.012, 0.698, 8.208], [2.661, 8.774, 8.934], [3.067, 4.83, 5.477], [3.568, 10.209, 14.194], [8.626, 5.834, 9.173], [2.789, 0.69, 20.739], [6.412, 8.673, 17.696], [2.678, 2.402, 24.422], [4.359, 3.071, 19.003], [4.438, 9.587, 20.443], [8.865, 9.69, 17.589], [7.928, 8.8, 23.994], [2.676, 6.213, 22.899], [0.927, 8.801, 23.997], [0.928, 3.549, 23.997], [7.928, 7.327, 22.606], [9.707, 3.368, 20.404], [0.927, 10.051, 22.412], [10.294, 1.034, 20.598], [0.928, 2.078, 22.607], [6.179, 7.655, 24.421], [0.928, 4.801, 22.414], [5.684, 6.852, 18.918], [9.675, 10.094, 24.368], [7.801, 6.782, 18.748], [8.327, 7.178, 15.946], [9.676, 8.826, 20.263], [9.676, 2.402, 24.42], [1.408, 2.836, 20.098], [4.428, 8.8, 23.998], [7.926, 2.077, 22.606], [2.875, 1.78, 19.086], [6.177, 6.213, 22.899], [6.322, 5.974, 20.73], [0.818, 4.731, 18.283], [7.543, 0.507, 19.08], [1.543, 7.895, 18.895], [2.677, 7.653, 24.423], [6.182, 8.574, 20.211], [6.176, 0.964, 22.896], [9.677, 7.653, 24.422], [5.933, 0.784, 20.761], [2.591, 8.647, 20.854], [4.425, 4.799, 22.416], [0.891, 9.702, 20.35], [7.927, 10.05, 22.411], [7.82, 9.076, 15.906], [4.425, 10.05, 22.413], [9.137, 1.631, 17.568], [2.675, 10.095, 24.371], [2.677, 0.964, 22.897], [0.928, 7.328, 22.608], [9.677, 0.965, 22.896], [6.177, 2.404, 24.421], [6.177, 4.845, 24.373], [3.93, 7.654, 19.324], [9.643, 5.95, 20.695], [7.927, 3.549, 23.997], [4.428, 2.077, 22.608], [8.612, 4.394, 18.297], [4.427, 7.326, 22.61], [7.925, 4.8, 22.414], [2.674, 4.844, 24.374], [7.973, 4.929, 20.208], [9.678, 6.214, 22.898], [7.983, 8.838, 19.314], [7.136, 0.51, 16.671], [6.516, 4.684, 15.508], [1.824, 8.672, 17.031], [10.131, 3.329, 17.536], [9.677, 4.843, 24.37], [1.535, 10.537, 18.488], [5.171, 10.189, 17.014], [6.178, 10.095, 24.37], [0.836, 4.962, 20.216], [7.71, 5.554, 16.889], [4.427, 3.549, 23.998], [8.787, 4.564, 13.615], [4.274, 1.19, 15.918], [6.698, 2.728, 19.58], [2.584, 7.521, 19.892], [5.538, 5.603, 15.636], [9.588, 9.522, 13.304], [4.304, 4.562, 10.029], [5.639, 3.505, 19.05], [2.359, 6.246, 20.558], [8.207, 0.603, 17.66], [3.65, 8.941, 16.798], [4.341, 10.768, 18.728], [10.364, 6.183, 14.108], [1.004, 10.385, 16.234], [3.841, 4.65, 11.272], [9.589, 5.035, 10.186], [6.721, 1.337, 19.826], [9.471, 3.899, 14.62], [8.536, 9.726, 14.111], [5.574, 6.371, 16.769], [4.663, 5.863, 14.537], [3.89, 1.0, 14.662], [9.287, 5.811, 13.386], [6.058, 4.731, 18.617], [1.622, 7.475, 15.455], [1.19, 0.7, 17.271], [10.613, 2.346, 20.444], [3.947, 1.96, 13.675], [10.404, 2.907, 14.351], [3.388, 3.724, 12.067]]}, "run_times": ["melt and quench of 2 cells with the learned potential PET-MAD, 64 runs (174 atoms): 2,327 to 4,877 s each on 4 vCPUs (AMD EPYC, Intel Xeon).", "r²SCAN relaxation, 128 runs (174 atoms): 106 to 581 s each on 16 vCPUs (AMD EPYC, Intel Xeon).", "HSE06 single point, 4 runs (174 atoms): 406 to 969 s each on 16 vCPUs (AMD EPYC, Intel Xeon)."]}